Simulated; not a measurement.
{"formula": "Y3Mg5", "space_group": "Cmmm", "property": "surface energy and work function", "of": {"face": "(0 0 1)", "terminations": ["Y2Mg2, with YMg3 at 2.60 Å beneath it as cut", "YMg3, with Y2Mg2 at 2.60 Å beneath it as cut"]}, "method": {"name": "r²SCAN on a slab", "program": "dft", "known_error": "In our r²SCAN tests, work functions were 0.2 eV too low on average and up to 0.7 (37 faces of 16 crystals), and five elements' mean surface energies within 21% of measurement; compounds' are untested."}, "notes": ["The surface stress is rough: in our test on one face of a metal, it went from 0.8 to 1.9 N/m with the mesh and the thickness.", "The cut breaks 19.6 Y–Mg (3.24 to 3.63 Å), 14.7 Mg–Mg (3.23 to 3.71 Å) and 4.9 Y–Y (3.79 Å) bonds per nm², for the two new faces together.", "The slab's two sides differ, so its energy and stress are their means, and any pair of numbers is in the order of the terminations.", "The slab is bare and stoichiometric. A learned potential (PET-OMat) chose its cut and starting positions, from which r²SCAN relaxed it, with its middle held. A reconstruction may have been missed, and no other thickness was tried."], "values": {"mean_surface_energy_J_per_m2": 0.99, "work_function_eV": [3.49, 3.42], "mean_tensile_surface_stress_averaged_over_directions_N_per_m": 0.3, "outer_atoms_move_out_from_slab_middle_A": [{"Y": 0.01, "Mg": -0.1}, {"Y": -0.26, "Mg": {"least": -0.2, "greatest": 0.05}}]}, "structure": {"cell": {"a": 7.707, "b": 10.566, "c": 5.206}, "sites": [["Y", "2a", 0, 0, 0], ["Y", "4j", 0, 0.2602, 0.5], ["Mg", "2b", 0.5, 0, 0], ["Mg", "4e", 0.25, 0.25, 0], ["Mg", "4h", 0.2519, 0, 0.5]], "relaxed_in": "r²SCAN", "starting_structure": "a calculated one from the Alexandria database", "slab": {"atoms": 24, "thickness_A": 15.6, "surface_cell": {"a": 6.54, "b": 6.54, "gamma": 107.8}}}, "ground_state": {"method": "r²SCAN", "program": "dft", "energy_above_hull_meV_per_atom": 22, "magnetic_order": "none"}, "run_times": {"this_property": ["The learned potential PET-OMat, first guess at the structure, which DFT may not use (8 atoms): 8 s on 4 vCPUs (AMD EPYC).", "The learned potential PET-OMat, screening and relaxations of candidate slabs, 3 runs (at most 112 atoms): from 28 s (1 face) to 2.0 min (12 faces) on 16 vCPUs, summing to 3.5 min.", "r²SCAN relaxation in a fixed cell, 4 runs (cell with vacuum): from 26 s (24 atoms, 36 k-points, 4 steps) to 76 s (48 atoms, 24 k-points, 6 steps) on 16 vCPUs (AMD EPYC), summing to 2.8 min.", "r²SCAN single point, 8 runs: from 6 s (8 atoms, 1,053 k-points) to 59 s (48 atoms, 54 k-points, cell with vacuum) on 16 vCPUs, summing to 4.1 min.", "Together these used 2.8 vCPU-hours.", "These runs were for 4 cuts of its faces together."]}}